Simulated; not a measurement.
{"formula": "La8Co2C", "space_group": "C2/m", "property": "relaxed structure and formation energy", "method": {"name": "r²SCAN", "program": "dft", "known_error": "On alloys and other crystals with few anions or none in our tests, it missed measured formation enthalpies by 0.05 eV per atom and volumes by 1.5% on average. Its competing phases and elements may have used any of our builds. Put on one zero, their energies agreed within 0.13 meV per atom in nine of ten, but about one magnetic run in fifty ended in another state."}, "notes": ["A learned potential took the relaxation's first steps, and DFT finished it. No distortion of lower symmetry was looked for, except any that an order of spins or orbitals brings, so the crystal may be unstable against one.", "The hull is built from a list of measured and predicted phases of these elements, in the same method. Most of those were relaxed by a learned potential and then loosely by DFT, which in a few left the potential's cell as it was.", "In our tests the cohesive energies of 22 transition metals missed by 0.4 eV per atom on average, and a compound carries its elements' errors in proportion.", "The states at the Fermi level are averaged over about 0.1 eV.", "A label such as La1 counts that element's sites, in the structure's order.", "Our list of phases has no other structure of this formula, so none was compared.", "r²SCAN puts the magnetic metals Cr, Fe and Co too low in energy beside many of their compounds, so one that has been made can seem unstable, most of all where that element is among its competing phases. In our tests, the formation energies of CoSb, Co₂P, Zr₂Co, HfCo₂, FeGe, FeSi and Cr₃Si lay about 0.1 to 0.2 eV per atom above measured ones, but those of Pt's alloys with Cr or Fe (CrPt₃, FePt, FePt₃ and Fe₃Pt) lay about as far below."], "caution": "Some of these results are doubtful; see the notes after them.", "values": {"formation_energy_eV_per_atom": -0.023, "energy_above_hull_meV_per_atom": 77, "cohesive_energy_eV_per_atom": 4.43, "band_gap_eV": 0.0, "states_at_fermi_level_per_eV_per_atom": 0.84, "unenhanced_sommerfeld_coefficient_mJ_per_K2_per_mol_of_atoms": 1.97, "density_g_per_cm3": 6.22, "volume_Å3_per_atom": 30.1, "magnetic_order": "ferrimagnetic", "kind_of_order_is_decided_in_this_method": false, "net_moment_μB_per_formula_unit": 0.65, "dimensions_of_bonding": 3, "is_polar": false, "nearest_neighbours_Å": {"La–Co": 2.59, "La–C": 2.6}, "neighbours": {"La1": "2 Co at 2.59 Å (93° apart) and 10 La at 3.44 to 3.96 Å", "La2": "1 C at 2.67 Å, 2 Co at 2.94 Å and 8 La at 3.71 to 3.76 Å", "La3": "3 Co (2 at 2.94 and 1 at 3.73 Å, the nearest two 80° apart) and 8 La at 3.44 to 3.76 Å", "La4": "2 C at 2.60 Å (93° apart), 1 Co at 3.53 Å and 11 La at 3.58 to 3.96 Å", "Co": "8 La (2 at 2.59, 4 at 2.94 and 2 at 3.53 to 3.73 Å, the nearest two 93° apart)", "C": "6 La (4 at 2.60 and 2 at 2.67 Å) [CLa₆ octahedron]"}, "shortest_distances_of_other_pairs_Å": {"Co–Co": 3.76}, "lowest_mixture_of_other_formulas": [{"formula": "La4Co", "space_group": "I4_1/amd", "share_of_atoms": 0.606, "formation_energy_eV_per_atom": -0.05, "structure_is_from": "Alexandria"}, {"formula": "La2C", "space_group": "R-3m", "share_of_atoms": 0.273, "formation_energy_eV_per_atom": -0.223, "structure_is_by_analogy": true}, {"formula": "LaCo", "space_group": "P6_3/mmc", "share_of_atoms": 0.121, "formation_energy_eV_per_atom": -0.07, "structure_is_from": "our own calculations"}], "energy_above_that_mixture_meV_per_atom": 77}, "structure": {"cell": {"a": 19.688, "b": 3.765, "c": 8.937, "beta": 91.37}, "sites": [["La", "4i", 0.1041, 0, 0.5414], ["La", "4i", 0.1333, 0, 0.9528], ["La", "4i", 0.2698, 0, 0.6744], ["La", "4i", 0.4834, 0, 0.8021], ["Co", "4i", 0.3435, 0, 0.2932], ["C", "2a", 0, 0, 0]], "relaxed_in": "r²SCAN", "before_relaxation": {"source": "a calculated one from the Alexandria database", "space_group": "C2/m", "cell": {"a": 19.073, "b": 3.767, "c": 9.015, "beta": 92.12}, "sites": [["La", "4i", 0.1014, 0, 0.5431], ["La", "4i", 0.1376, 0, 0.959], ["La", "4i", 0.2731, 0, 0.6686], ["La", "4i", 0.4824, 0, 0.8036], ["Co", "4i", 0.3413, 0, 0.2813], ["C", "2a", 0, 0, 0]]}}, "notes_on_the_results": {"notes": ["The formation energy is relative to double hcp La, ferromagnetic fcc Co (lower in r²SCAN than its usual form) and graphite.", "The magnetic order is undecided, since a rougher run with opposed spins, which are slight within the atomic spheres, ended near or below parallel spins and wasn't followed up. DFT often gives a metal weak moments that the real one lacks, so this one's may not be real."]}, "run_times": {"relaxation_and_ground_state": ["The learned potential PET-OMat, first guess at the structure, which DFT may not use (11 atoms): 8 s on 4 vCPUs (AMD EPYC).", "r²SCAN single point, 2 runs (11 atoms): 24 s (144 k-points, light settings) and 52 s (36 k-points, spin-polarised) on 4 vCPUs (AMD EPYC).", "r²SCAN single point, 11 runs: from 18 s (11 atoms, 270 k-points) to 2.3 min (22 atoms, 96 k-points, spin-polarised, light settings) on 16 vCPUs (AMD EPYC), summing to 12 min.", "r²SCAN relaxation, 3 runs (11 atoms, 120 k-points): from 28 s (7 steps) to 82 s (spin-polarised, 8 steps) on 16 vCPUs (AMD EPYC), summing to 3.0 min.", "r²SCAN single point with band energies (11 atoms, 270 k-points, bands at 180 k-points, spin-polarised): 76 s on 16 vCPUs (AMD EPYC).", "Together these used 4.3 vCPU-hours."]}}